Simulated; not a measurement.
{"formula": "In4(P2S6)3", "space_group": "P2_1/c", "property": "relaxed structure and ground state", "method": {"name": "HSEsol", "program": "dft", "in_general": "The crystal is relaxed with density functional theory in a plane-wave PAW code, using HSEsol, a hybrid of PBEsol with a quarter of exact exchange at short range, with spin. DFT starts from a learned potential's guess (PET-MAD or PET-OMat) where that lies near the starting structure, and from the starting structure too where the guess goes far. A few collinear magnetic orders are tried wherever a moment survives, and the relaxation keeps the starting symmetry unless such an order lowers it. All this is at 0 K, for perfectly ordered crystals, without zero-point energy, spin–orbit coupling, a Hubbard U or long-range dispersion forces. Here r²SCAN relaxes each crystal first and searches its magnetic orders. HSEsol then relaxes it again on a coarser k-mesh, and its energy is corrected to the usual mesh by the change that r²SCAN shows between the two. In HSE06, where we tested it, that leaves an error of about 2 meV per atom in an insulator, and up to 20 in a metal. Where both functionals give a crystal no moments and a gap of over 0.15 eV, and r²SCAN shows that the coarser mesh displaces its structure, that is corrected in the same way.", "caveats": ["HSEsol keeps HSE06's screening length, which HSE06's authors chose partly by its agreement with 13 solids' measured band gaps, and this crystal may have been among them."]}, "notes": ["Its formula, as written here, counts as 2 formula units."], "values": {"volume_Å3_per_atom": 22.82, "density_g_per_cm3": 3.18, "formation_energy_eV_per_atom": -0.461, "band_gap_eV": 2.56, "least_direct_gap_eV": 2.61, "magnetic_order": "none"}, "structure": {"cell": {"a": 7.015, "b": 10.481, "c": 18.146, "beta": 106.71}, "sites": [["In", "4e", 0.0001, 0.1484, 0.3239], ["In", "4e", 0.0029, 0.1792, 0.0108], ["P", "4e", 0.1631, 0.0088, 0.8531], ["P", "4e", 0.1645, 0.5135, 0.6848], ["P", "4e", 0.1639, 0.0037, 0.5152], ["S", "4e", 0.2376, 0.5057, 0.5828], ["S", "4e", 0.2399, 0.5093, 0.9176], ["S", "4e", 0.2369, 0.1744, 0.9148], ["S", "4e", 0.2474, 0.0172, 0.7568], ["S", "4e", 0.2417, 0.6578, 0.0806], ["S", "4e", 0.2497, 0.6517, 0.4135], ["S", "4e", 0.2493, 0.6747, 0.7438], ["S", "4e", 0.2509, 0.1477, 0.244], ["S", "4e", 0.2506, 0.1555, 0.5843]], "relaxed_in": "HSEsol", "starting_structure": "a measured one from the Crystallography Open Database", "before_relaxation": {"space_group": "P2_1/c", "cell": {"a": 6.842, "b": 10.528, "c": 18.266, "beta": 107.67}, "sites": [["In", "4e", 0.0017, 0.1505, 0.3237], ["In", "4e", 0.0024, 0.1801, 0.012], ["P", "4e", 0.1702, 0.008, 0.8538], ["P", "4e", 0.1697, 0.5129, 0.6851], ["P", "4e", 0.1706, 0.0023, 0.5161], ["S", "4e", 0.2454, 0.5045, 0.5837], ["S", "4e", 0.2462, 0.5104, 0.918], ["S", "4e", 0.2476, 0.1735, 0.9162], ["S", "4e", 0.2523, 0.0173, 0.7567], ["S", "4e", 0.2518, 0.6574, 0.0814], ["S", "4e", 0.259, 0.6532, 0.4138], ["S", "4e", 0.2588, 0.674, 0.7457], ["S", "4e", 0.261, 0.149, 0.2445], ["S", "4e", 0.2622, 0.155, 0.5847]]}}, "measured": ["Measured at an unlisted temperature: a = 6.842 Å, b = 10.528 Å, c = 18.266 Å and β = 107.67° (Diehl and Carpentier, Acta Crystallographica B 34, 1097, 1978; COD 2106499). The relaxed volume is 1.9% larger. In the measured cell, the relaxed fractional coordinates put every atom within 0.08 Å of its measured place."], "notes_on_the_results": {"notes": ["Relaxed In₄(P₂S₆)₃ (its formula unit is taken as In₂P₃S₉): space group P2_1/c, 56 atoms in the primitive cell, 22.82 Å³ per atom, 3.18 g/cm³", "Neighbours: In1 and In2 have 6 S at 2.54 to 2.75 Å [InS₆ octahedron, angles 80 to 106°]. P1, P2 and P3 have 3 S at 2.00 to 2.06 Å and 1 P at 2.20 to 2.21 Å. S1, S3 and S5 have 1 P at 2.05 to 2.06 Å and 2 In at 2.63 to 2.75 Å. S2, S4, S6, S7, S8 and S9 have 1 P at 2.00 to 2.01 Å and 1 In at 2.54 to 2.61 Å (P–S–In 98 to 107°). The shortest In–In distance is 3.78 Å.", "The strongest bonds, judged by their lengths, form layers, and the shortest contact between those is S–S at 3.90 Å.", "Formation energy: −0.461 eV per atom, from tetragonal In (space group I4/mmm), black P (space group Cmce; measured enthalpies usually start from red P or else from white P, which lies higher) and orthorhombic S₈ (space group Fddd).", "Magnetism: no moments.", "r²SCAN had relaxed the crystal to 23.64 Å³ per atom.", "Band gap (HSEsol): 2.56 eV, indirect, from the zone-boundary point k = (0.5, 0, 0) to Γ. The least direct gap is 2.61 eV, at Γ. On this structure r²SCAN's gap is 2.07 eV, and its least direct gap is 2.11 eV. Here k is in the reciprocal axes of the conventional cell."]}, "run_times": {"this_calculation": ["The learned potential PET-MAD, first guess at the structure, which DFT may not use (56 atoms): 12 s on 4 vCPUs (Intel Xeon).", "r²SCAN single point, 3 runs (56 atoms): from 16 s (6 k-points) to 22 s (12 k-points, spin-polarised) on 16 vCPUs, summing to 58 s.", "r²SCAN relaxation, 2 runs (56 atoms): 40 s (36 k-points, 2 steps) and 58 s (12 k-points, 9 steps) on 16 vCPUs.", "HSEsol relaxation (56 atoms, 6 k-points, 7 steps): 22 min on 32 vCPUs (AMD EPYC).", "r²SCAN single point with band energies, 2 runs (56 atoms, 12 k-points): 14 s (bands at 10 k-points) and 64 s (bands at 34 k-points) on 16 vCPUs.", "HSEsol single point with band energies (56 atoms, 4 k-points, bands at 2 k-points): 5.4 min on 32 vCPUs (Intel Xeon).", "Together these used 16 vCPU-hours."]}}